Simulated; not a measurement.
{"formula": "TlLuS2", "space_group": "R-3m", "property": "band gap", "method": {"name": "HSE06, without phonons or spin–orbit coupling, but for the values that name the coupling", "program": "dft", "known_error": "In our tests on 150 semiconductors to which it gave 1 to 4 eV, HSE06 missed the measured gap by 0.3 eV on average, and was up to about 1 eV too narrow in ionic ones."}, "notes": ["The change that spin–orbit coupling makes to the gap is from HSE06 made self-consistent with it.", "In our tests on 16 gaps under 4 eV, HSE06 with the coupling was 0.2 eV narrower than measured on average, and it can be 1 eV narrower in an ionic crystal.", "Coordinates of k are in the reciprocal axes of the conventional cell."], "structure": {"cell": {"a": 3.924, "c": 22.548}, "sites": [["Tl", "3a", 0, 0, 0], ["Lu", "3b", 0, 0, 0.5], ["S", "6c", 0, 0, 0.2314]], "relaxed_in": "r²SCAN", "starting_structure": "a calculated one from the Materials Project"}, "values": {"band_gap_eV": 1.75, "gap_type": "indirect", "valence_top_at": "zone-boundary point k = (0, 0, 1.5)", "conduction_bottom_at": "zone-boundary point k = (0, 0.5, 1)", "least_direct_gap_eV": 3.23, "least_direct_gap_at": "zone-boundary point k = (0, 0, 1.5)", "band_gap_with_spin_orbit_eV": 1.6, "least_direct_gap_with_spin_orbit_eV": 3.1}, "ground_state": {"method": "r²SCAN", "program": "dft", "energy_above_hull_meV_per_atom": 0, "band_gap_eV": 1.44, "band_gap_with_spin_orbit_eV": 1.28, "magnetic_order": "none"}, "run_times": {"this_property": ["HSE06 single point with band energies, 2 runs (4 atoms, bands at 2 k-points): 8 s (49 k-points) and 18 s (196 k-points) on 16 vCPUs (AMD EPYC).", "HSE06+SOC single point with band energies (4 atoms, 49 k-points, bands at 2 k-points): 25 s on 16 vCPUs (AMD EPYC).", "Together these used 14 vCPU-minutes."]}}